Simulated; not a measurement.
{"formula": "YPtZn", "space_group": "Pnma", "property": "surface energy and work function", "of": {"face": "(1 0 0)", "termination": "Y, with Zn at 0.71 Å beneath it as cut"}, "method": {"name": "r²SCAN on a slab", "program": "dft", "known_error": "In our r²SCAN tests, work functions were 0.2 eV too low on average and up to 0.7 (37 faces of 16 crystals), and five elements' mean surface energies within 21% of measurement; compounds' are untested."}, "notes": ["The surface stress is rough: in our test on one face of a metal, it went from 0.8 to 1.9 N/m with the mesh and the thickness.", "The slab is bare and stoichiometric. A learned potential (PET-OMat) chose its cut and starting positions, from which r²SCAN relaxed it. A reconstruction may have been missed, and no other thickness was tried.", "The values leave out spin–orbit coupling."], "caution": "The crystal's structure or ground state is in some doubt; see the notes after the results.", "values": {"surface_energy_J_per_m2": 1.4, "work_function_eV": 2.92, "tensile_surface_stress_averaged_over_directions_N_per_m": 1.2, "outer_atoms_move_out_from_slab_middle_A": {"Y": -0.2}}, "structure": {"cell": {"a": 6.934, "b": 4.143, "c": 8.092}, "sites": [["Y", "4c", 0.039, 0.25, 0.1878], ["Pt", "4c", 0.2566, 0.25, 0.8823], ["Zn", "4c", 0.1412, 0.25, 0.5653]], "relaxed_in": "r²SCAN", "starting_structure": "a calculated one from the Materials Cloud three-dimensional crystals database, as copied in the data set Massive Atomic Diversity", "slab": {"atoms": 24, "thickness_A": 13.9, "surface_cell": {"a": 4.14, "b": 8.09, "gamma": 90.0}}}, "ground_state": {"method": "r²SCAN", "program": "dft", "energy_above_hull_meV_per_atom": 0, "magnetic_order": "none"}, "notes_on_the_results": {"notes": ["The cut breaks 17.9 Y–Zn (3.14 to 3.44 Å), 11.9 Y–Pt (2.97 Å), 6.0 Pt–Zn (2.70 Å), 6.0 Y–Y (3.61 Å) and 6.0 Zn–Zn (3.04 Å) bonds per nm², for the two new faces together.", "The remaining notes are on the crystal's structure and ground state.", "Learned potentials relaxed some other structures of this formula and put them higher, and DFT didn't calculate them, so one may still be lower."]}, "run_times": {"this_property": ["The learned potential PET-OMat, first guess at the structure, which DFT may not use (12 atoms): 8 s on 4 vCPUs (AMD EPYC).", "The learned potential PET-OMat, screening and relaxations of candidate slabs, 3 runs (at most 112 atoms): from 45 s (1 face) to 3.7 min (13 faces) on 16 vCPUs (AMD EPYC), summing to 5.2 min.", "r²SCAN relaxation in a fixed cell, 4 runs (cell with vacuum): from 28 s (24 atoms, 54 k-points, 4 steps) to 52 s (48 atoms, 20 k-points, 4 steps) on 16 vCPUs (AMD EPYC), summing to 2.5 min.", "r²SCAN single point, 7 runs: from 19 s (12 atoms, 1,008 k-points) to 52 s (24 atoms, 112 k-points, cell with vacuum) on 16 vCPUs (AMD EPYC), summing to 3.7 min.", "Together these used 3.1 vCPU-hours.", "These runs were for 4 cuts of its faces together."]}}